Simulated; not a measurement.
{"formula": "RaPdF4", "space_group": "Cmc2_1", "property": "relaxed structure and formation energy", "method": {"name": "r²SCAN", "program": "dft", "known_error": "On oxides and halides in our tests, it missed measured formation enthalpies by 0.07 eV per atom and volumes by 1% on average."}, "notes": ["The values with spin–orbit coupling rest on a further run, with no atom moved and the spins started along c. All the others leave it out.", "The hull is built from a list of measured and predicted phases of these elements, in the same method. Most of those were relaxed by a learned potential and then loosely by DFT, which in a few left the potential's cell as it was.", "In our tests the cohesive energies of 22 transition metals missed by 0.4 eV per atom on average, and a compound carries its elements' errors in proportion.", "A label such as F1 counts that element's sites, in the structure's order.", "The formation energy is relative to bcc Ra, fcc Pd (ferromagnetic in r²SCAN, unlike the real metal; the moments lower that metal by about 10 meV per Pd atom) and F₂ molecules.", "Nearly all the compounds of Ra from which the hull is built are copies of like elements' compounds, so a missing competing phase is likelier than usual.", "Radium has no stable isotope, so this crystal is radioactive.", "Its gap is called direct or indirect in the zone of the magnetic cell, which is twice as large as the crystal's primitive cell and folds its bands.", "With spin–orbit coupling a gap in r²SCAN is usually too narrow, so it needn't be nearer the real one than the gap without.", "r²SCAN can choose the wrong magnetic order, or give one to a crystal that really has none."], "caution": "Some of these results are doubtful; see the notes after them.", "structure": {"cell": {"a": 4.396, "b": 15.137, "c": 6.11}, "sites": [["Ra", "4a", 0, 0.1488, 0], ["Pd", "4a", 0, 0.4088, 0.0435], ["F", "4a", 0, 0.0862, 0.5461], ["F", "4a", 0, 0.2953, 0.2546], ["F", "4a", 0, 0.3282, 0.7562], ["F", "4a", 0, 0.4705, 0.3626]], "relaxed_in": "r²SCAN", "before_relaxation": {"source": "a guess, made by putting other elements into another crystal's structure, with its cell estimated from like compounds, by learned potentials and a fit to DFT's volumes", "space_group": "Cmc2_1", "cell": {"a": 4.492, "b": 14.064, "c": 5.957}, "sites": [["Ra", "4a", 0, 0.138, 0], ["Pd", "4a", 0, 0.3961, 0.0191], ["F", "4a", 0, 0.0834, 0.5223], ["F", "4a", 0, 0.2904, 0.2904], ["F", "4a", 0, 0.307, 0.7246], ["F", "4a", 0, 0.4924, 0.2832]]}}, "values": {"formation_energy_eV_per_atom": -2.77, "energy_above_hull_meV_per_atom": 0, "cohesive_energy_eV_per_atom": 4.28, "band_gap_eV": 1.94, "gap_is_direct": true, "least_direct_gap_eV": 1.94, "density_g_per_cm3": 6.67, "volume_Å3_per_atom": 16.94, "magnetic_order": "antiferromagnetic", "kind_of_order_is_decided_in_this_method": true, "net_moment_μB_per_formula_unit": 0.0, "formation_energy_with_spin_orbit_eV_per_atom": -2.768, "band_gap_with_spin_orbit_eV": 1.83, "dimensions_of_bonding": 3, "is_polar": true, "nearest_neighbours_Å": {"Pd–F": 2.13, "Ra–F": 2.71}, "neighbours": {"Ra": "11 F (9 at 2.71 to 3.10 and 2 at 3.47 to 3.57 Å) [2 more F at 4.13 Å]", "Pd": "6 F at 2.13 to 2.20 Å [PdF₆ octahedron, angles 79 to 96°]", "F1": "2 Pd at 2.20 Å (176° apart) and 3 Ra (1 at 2.93, 1 at 3.47 and 1 at 3.57 Å)", "F2": "1 Pd at 2.15 Å and 3 Ra (1 at 2.71 and 2 at 2.79 Å)", "F3": "1 Pd at 2.14 Å and 3 Ra (2 at 2.72 and 1 at 3.10 Å)", "F4": "2 Pd at 2.13 and 2.16 Å (147° apart) and 2 Ra at 2.97 Å"}, "shortest_distances_of_other_pairs_Å": {"Ra–Pd": 3.66}, "lowest_mixture_of_other_formulas": [{"formula": "Ra2PdF6", "space_group": "Cmce", "share_of_atoms": 0.75, "formation_energy_eV_per_atom": -3.208, "structure_is_by_analogy": true}, {"formula": "PdF2", "space_group": "Pa-3", "share_of_atoms": 0.25, "formation_energy_eV_per_atom": -1.412, "structure_is_from": "the Materials Project"}], "energy_above_that_mixture_meV_per_atom": -11}, "notes_on_the_results": {"notes": ["DFT reaches this structure both by itself and after a learned potential has taken the relaxation's first steps. No distortion of lower symmetry was looked for, except any that an order of spins or orbitals brings, so the crystal may be unstable against one.", "The crystal's relaxation moved far from the starting structure.", "Through its 11 F, Ra shares faces with 2 Ra and 2 Pd, edges with 6 Ra and 5 Pd, and corners with 2 Ra. Through its 6 F, Pd shares faces with 2 Ra, edges with 5 Ra, and corners with 4 Pd (Pd–F–Pd 147 to 176°).", "The PdF₂ in the mixture lies 2 meV per atom below its usual form, which is in space group P4_2/mnm (COD 2310524).", "Another structure of this formula, one built by analogy with a form of BaPdF₄, in space group I4/mcm, is level with the crystal, and its volume is about 9% larger.", "Its band edges weren't searched for again with spin–orbit coupling, so its gap with that may be too wide.", "Without a U, the gap in r²SCAN of a compound with moments on an open d shell can be several times too narrow."]}, "run_times": {"relaxation_and_ground_state": ["The learned potential PET-MAD, first guess at the structure, which DFT may not use (12 atoms): 12 s on 4 vCPUs (AMD EPYC).", "r²SCAN single point, 15 runs: from 16 s (12 atoms, 72 k-points, light settings) to 2.7 min (12 atoms, 200 k-points, spin-polarised) on 4 vCPUs, summing to 19 min.", "r²SCAN single point, 8 runs (24 atoms, spin-polarised): from 12 s (36 k-points, light settings) to 1.7 min (100 k-points) on 16 vCPUs, summing to 4.8 min.", "r²SCAN relaxation, 5 runs (spin-polarised): from 24 s (12 atoms, 48 k-points, 2 steps) to 3.3 min (12 atoms, 120 k-points, 14 steps) on 16 vCPUs (AMD EPYC), summing to 8.8 min.", "r²SCAN single point with band energies, 3 runs (24 atoms, spin-polarised): from 43 s (18 k-points, bands at 14 k-points) to 2.5 min (100 k-points, bands at 65 k-points) on 16 vCPUs, summing to 5.5 min.", "r²SCAN+SOC single point with band energies (24 atoms, 18 k-points, bands at 14 k-points): 2.4 min on 16 vCPUs (AMD EPYC).", "Together these used 7.0 vCPU-hours."]}}